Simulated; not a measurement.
{"formula": "CuF2", "space_group": "Pbca", "property": "relaxed structure and formation energy", "method": {"name": "r²SCAN", "program": "dft", "known_error": "On oxides and halides in our tests, it missed measured formation enthalpies by 0.07 eV per atom and volumes by 1% on average. Its competing phases and elements may have used any of our builds. Put on one zero, their energies agreed within 0.13 meV per atom in nine of ten, but about one magnetic run in fifty ended in another state."}, "notes": ["A learned potential took the relaxation's first steps, and DFT finished it. No distortion of lower symmetry was looked for, except any that an order of spins or orbitals brings, so the crystal may be unstable against one.", "The hull is built from a list of measured and predicted phases of these elements, in the same method. Most of those were relaxed by a learned potential and then loosely by DFT, which in a few left the potential's cell as it was.", "In our tests the cohesive energies of 22 transition metals missed by 0.4 eV per atom on average, and a compound carries its elements' errors in proportion.", "The formation energy is relative to fcc Cu and F₂ molecules.", "r²SCAN can choose the wrong magnetic order, or give one to a crystal that really has none."], "caution": "Some of these results are doubtful; see the notes after them.", "structure": {"cell": {"a": 4.673, "b": 5.073, "c": 5.552}, "sites": [["Cu", "4a", 0, 0, 0], ["F", "8c", 0.1768, 0.1886, 0.381]], "relaxed_in": "r²SCAN", "before_relaxation": {"source": "a calculated one from the Open Quantum Materials Database", "space_group": "Pa-3", "cell": {"a": 4.938}, "sites": [["Cu", "4a", 0, 0, 0], ["F", "8c", 0.3428, 0.3428, 0.3428]]}}, "values": {"formation_energy_eV_per_atom": -1.82, "energy_above_hull_meV_per_atom": 13, "cohesive_energy_eV_per_atom": 3.7, "band_gap_eV": 1.68, "gap_is_direct": false, "least_direct_gap_eV": 1.8, "density_g_per_cm3": 5.12, "volume_Å3_per_atom": 10.97, "magnetic_order": "antiferromagnetic", "kind_of_order_is_decided_in_this_method": true, "net_moment_μB_per_formula_unit": 0.0, "dimensions_of_bonding": 3, "is_polar": false, "nearest_neighbours_Å": {"Cu–F": 1.9}, "neighbours": {"Cu": "6 F (2 at 1.90, 2 at 1.91 and 2 at 2.46 Å)", "F": "3 Cu (1 at 1.90, 1 at 1.91 and 1 at 2.46 Å, the nearest two 130° apart)"}, "shortest_distances_of_other_pairs_Å": {"Cu–Cu": 3.45}, "lowest_mixture_of_other_formulas": [{"formula": "Cu2F5", "space_group": "P-1", "share_of_atoms": 0.583, "formation_energy_eV_per_atom": -1.718, "structure_is_by_analogy": true}, {"formula": "Cu2F3", "space_group": "C2/c", "share_of_atoms": 0.417, "formation_energy_eV_per_atom": -1.536, "structure_is_by_analogy": true}], "energy_above_that_mixture_meV_per_atom": -178}, "measured": ["Measured on CuF2 (P21/c): cohesive energy 3.55 eV per atom (heats of formation).", "Measured on CuF2 (P21/c): density 4.85 g/cm³.", "Measured on CuF2 (P21/c): formation enthalpy -542.7 kJ/mol (298 K).", "Measured on CuF2 (P21/c): formation enthalpy -539.8 kJ/mol, or -1.865 eV/atom (298.15 K, HCl solution calorimetry).", "Measured on CuF2 (distorted rutile): formation enthalpy -543 kJ/mol.", "Measured on CuF2 (P21/c): volume 11.57 Å³/atom (diffraction).", "Measured on CuF2 (P21/c): volume 11.45 Å³/atom (diffraction)."], "notes_on_the_results": {"notes": ["The crystal's relaxation began in space group Pa-3 with 12 atoms in the primitive cell, and didn't keep that symmetry.", "Through its 6 F, Cu shares corners with 12 Cu (Cu–F–Cu 112 to 130°).", "The strongest bonds, judged by their lengths, form layers, but the longer bonds between those, of which the shortest is Cu–F at 2.46 Å, add up to enough for the network to count as three-dimensional.", "The crystal lies 13 meV per atom above another structure of this formula, a measured one (COD 1533167) in space group P2_1/c. That structure has a formation energy of −1.833 eV per atom and 11.4 Å³ per atom, and is listed with 6 atoms in its primitive cell. On its own mesh of k-points, that structure's gap is 1.3 eV in r²SCAN (a full calculation may find another magnetic order, and a gap that differs by about 1 eV).", "Against the structure on which the magnetic orders were first compared, the lowest one's relaxation strains the crystal by up to 11.2% and shifts atoms by up to 0.26 Å.", "The band gap is indirect, from Γ to the zone-boundary point k = (0.5, 0.5, 0). The least direct gap lies at the zone-boundary point k = (0.5, 0.5, 0.5). Here k is in the reciprocal axes of the conventional cell.", "Without a U, the gap in r²SCAN of a compound with moments on an open d shell can be several times too narrow."]}, "run_times": {"relaxation_and_ground_state": ["The learned potential PET-MAD, first guess at the structure, which DFT may not use (12 atoms): 14 s on 4 vCPUs (AMD EPYC).", "r²SCAN single point, 8 runs: from 7 s (12 atoms, 128 k-points, light settings) to 50 s (24 atoms, 64 k-points, spin-polarised, light settings) on 4 vCPUs (Intel Xeon), summing to 3.1 min.", "r²SCAN single point, 3 runs (spin-polarised, light settings): from 9 s (24 atoms, 4×4×4 k-mesh) to 21 s (24 atoms, 64 k-points) on 16 vCPUs (Intel Xeon), summing to 46 s.", "r²SCAN relaxation, 12 runs (spin-polarised): from 12 s (12 atoms, 432 k-points, 5 steps) to 2.1 min (24 atoms, 160 k-points, 15 steps) on 16 vCPUs (Intel Xeon), summing to 7.2 min.", "r²SCAN single point with band energies, 2 runs (12 atoms, 432 k-points, spin-polarised): 19 s (bands at 52 k-points) and 38 s (bands at 165 k-points) on 16 vCPUs (Intel Xeon).", "Together these used 2.6 vCPU-hours."]}}